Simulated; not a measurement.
{"formula": "NaNdGa4Se8", "space_group": "Fddd", "property": "band gap", "method": {"name": "HSE06, without phonons or spin–orbit coupling", "program": "our DFT code", "known_error": "In our tests on six semiconductors with 4f electrons in the core, HSE06's gap was narrower than the measured one, mostly an edge of absorption, by 0.35 eV on average and by up to 0.6."}, "notes": ["Real 4f levels can lie within the gap, and absorb light below it.", "The remaining notes are on the crystal's structure and ground state.", "Nd is calculated as trivalent, with its 4f electrons held in the core, so their moment and levels are left out. Its PAW file is pslibrary's, regenerated with an added f projector that was set by agreement with VASP."], "values": {"band_gap_eV": 2.39, "gap_type": "direct", "valence_top_at": "Γ", "conduction_bottom_at": "Γ", "least_direct_gap_eV": 2.39}, "structure": {"origin_choice": 2, "cell": {"a": 12.702, "b": 21.033, "c": 21.042}, "sites": [["Na", "16f", 0.125, 0.3717, 0.125], ["Nd", "8a", 0.125, 0.125, 0.125], ["Nd", "8b", 0.125, 0.125, 0.625], ["Ga", "32h", 0.0844, 0.2506, 0.305], ["Ga", "32h", 0.1241, 0.2525, 0.7601], ["Se", "32h", 0.0024, 0.0024, 0.1577], ["Se", "32h", 0.0026, 0.0875, 0.0017], ["Se", "32h", 0.005, 0.0871, 0.5018], ["Se", "32h", 0.0154, 0.2512, 0.5843]], "relaxed_in": "r²SCAN+rVV10", "starting_structure": "a measured one from the Crystallography Open Database"}, "ground_state": {"method": "r²SCAN+rVV10", "program": "our DFT code", "energy_above_hull_meV_per_atom": 1, "band_gap_eV": 1.82, "magnetic_order_without_4f_moments": "none"}, "run_times": {"this_property": ["Our DFT code, HSE06 single point with band energies (56 atoms, 4 k-points, bands at 1 k-point): 7.7 min on 32 vCPUs (Intel Xeon)."]}}